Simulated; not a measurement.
{"formula": "Li4NbO4", "space_group": "I4/m", "property": "plasma frequency and Fermi velocity", "method": {"name": "r²SCAN", "program": "The DFT code and BoltzTraP2 26.3.1", "known_error": "In our tests on 28 metals, its plasma frequencies missed the measured ones by 13% in the median and were mostly too high, most of all in the magnets Fe and FeSn, at 1.7 and 2.6 times the measured."}, "notes": ["BoltzTraP2 interpolated the bands from 791 irreducible k-points. The sums over the Fermi surface are at 300 K, without spin–orbit coupling. The plasma frequency is Drude's, unscreened. All electrons are taken to have one mean free path λ, which isn't calculated. Correlations that make electrons heavier are left out."], "caution": "Some of these results are doubtful; see the notes after them.", "structure": {"cell": {"a": 7.634, "c": 3.266}, "sites": [["Li", "8h", 0.1573, 0.3345, 0], ["Nb", "2a", 0, 0, 0], ["O", "8h", 0.0797, 0.7587, 0]], "relaxed_in": "r²SCAN", "starting_structure": "a calculated one from the Alexandria database"}, "values": {"plasma_frequency_eV": 3.17, "rms_fermi_velocity_1e5_m_per_s": 11.6, "resistivity_times_mean_free_path_1e-16_ohm_m2": 56.4, "lowest_plasma_frequency_eV": 0.08, "highest_plasma_frequency_eV": 5.49, "resistivity_times_mean_free_path_along_best_axis_1e-16_ohm_m2": 18.8, "resistivity_times_mean_free_path_along_worst_axis_1e-16_ohm_m2": null}, "ground_state": {"method": "r²SCAN", "program": "dft", "energy_above_hull_meV_per_atom": 106, "magnetic_order": "none"}, "notes_on_the_results": {"notes": ["The plasma frequency is 0.08 eV in the ab plane and 5.49 along c, with a root mean square of 3.17.", "The resistivity times λ is 94000 × 10⁻¹⁶ Ω m² in the ab plane and 18.8 along c, with a harmonic mean of 56.4. A product of over 999 isn't given as a value, since it is only rough, and the k-mesh's noise can make it far too low.", "A plasma frequency under 0.2 eV may be mostly the k-mesh's noise.", "Its free electrons move almost only along one direction. Such a metal often opens a gap by a Peierls distortion, which needs a larger cell or less symmetry than the relaxation allows."]}, "run_times": {"this_property": ["r²SCAN single point with band energies (9 atoms, 648 k-points, bands at 143 k-points): 11 s on 4 vCPUs (AMD EPYC).", "r²SCAN single point with band energies, 4 runs (9 atoms, 648 k-points): from 7 s (bands at 294 k-points) to 7 s (bands at 320 k-points) on 16 vCPUs (AMD EPYC), summing to 28 s.", "BoltzTraP2, band interpolation and Boltzmann transport, 3 runs (9 atoms, 1 band): from 2 s (143 irreducible k-points) to 4 s (791 irreducible k-points) on 4 vCPUs (Intel Xeon), summing to 8 s.", "Together these used 8.7 vCPU-minutes."]}}